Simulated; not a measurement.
{"formula": "Ti19O30", "space_group": "P1", "property": "refractive index and optical absorption", "method": {"name": "r²SCAN+U by independent particles, moved to HSE06's gap, without excitons, local fields, phonons or spin–orbit coupling", "program": "dft", "known_error": "We have no test on magnets, and in our tests on 54 other crystals with direct gaps over 1.2 eV, it missed the refractive index measured below the gap by 3% on average."}, "notes": ["In a magnet one shift for all transitions is crude, and those within an ion's own shell, which colour many such crystals, are missing.", "HSE06 can hold up moments and open a false gap in a compound that is really a metal, as many with one d electron or a mixed valence are.", "The onsets share the error of HSE06's gap. In our tests on seven magnetic oxides of Ti or V, HSE06's gap was 0.9 to 2.2 eV wider than the measured one.", "The remaining notes are on the crystal's structure and ground state.", "r²SCAN+U can choose the wrong magnetic order, or give one to a crystal that really has none.", "A U can give moments to a compound with one d electron that really has none, as it does the metal SrVO₃, and VO₂, whose ions really pair."], "caution": "The crystal's structure or ground state is in some doubt; see the notes after the results.", "structure": {"cell": {"a": 5.141, "b": 5.526, "c": 21.278, "alpha": 94.79, "beta": 90.14, "gamma": 117.64}, "sites": [["Ti", "1a", 0, 0, 0], ["Ti", "1a", 0.0217, 0.0547, 0.8673], ["Ti", "1a", 0.0966, 0.1979, 0.3026], ["Ti", "1a", 0.1179, 0.2367, 0.1593], ["Ti", "1a", 0.2021, 0.4253, 0.6045], ["Ti", "1a", 0.2187, 0.4476, 0.4633], ["Ti", "1a", 0.3217, 0.6347, 0.7732], ["Ti", "1a", 0.4002, 0.8054, 0.2008], ["Ti", "1a", 0.41, 0.8227, 0.0562], ["Ti", "1a", 0.5042, 1.0144, 0.5029], ["Ti", "1a", 0.512, 0.0391, 0.3624], ["Ti", "1a", 0.6092, 0.197, 0.8027], ["Ti", "1a", 0.6229, 0.2565, 0.6643], ["Ti", "1a", 0.7016, 0.3976, 0.1011], ["Ti", "1a", 0.7189, 0.4468, 0.9551], ["Ti", "1a", 0.792, 0.6074, 0.4001], ["Ti", "1a", 0.8069, 0.6331, 0.2604], ["Ti", "1a", 0.9061, 0.82, 0.7059], ["Ti", "1a", 0.9159, 0.8549, 0.5658], ["O", "1a", -0.0234, 0.6485, 0.0394], ["O", "1a", -0.0041, 0.7689, 0.9226], ["O", "1a", 0.0459, 0.3706, 0.8157], ["O", "1a", 0.0716, 0.5394, 0.6884], ["O", "1a", 0.1663, 0.9156, 0.7846], ["O", "1a", 0.1853, 0.6706, 0.5468], ["O", "1a", 0.1983, 0.0929, 0.6464], ["O", "1a", 0.2409, 0.7915, 0.4194], ["O", "1a", 0.2471, 0.182, 0.522], ["O", "1a", 0.2566, 0.9048, 0.2793], ["O", "1a", 0.3479, 0.3205, 0.3809], ["O", "1a", 0.3778, 0.0505, 0.1382], ["O", "1a", 0.3891, 0.4621, 0.2434], ["O", "1a", 0.4266, 0.1796, 0.0182], ["O", "1a", 0.4328, 0.5781, 0.1226], ["O", "1a", 0.4686, 0.2808, 0.8826], ["O", "1a", 0.5651, 0.7021, 0.9895], ["O", "1a", 0.5681, 0.4692, 0.7456], ["O", "1a", 0.6168, 0.8629, 0.836], ["O", "1a", 0.6538, 0.6021, 0.6213], ["O", "1a", 0.6458, 0.9863, 0.7197], ["O", "1a", 0.6591, 0.7317, 0.4827], ["O", "1a", 0.7633, 0.1401, 0.5842], ["O", "1a", 0.776, 0.8564, 0.3438], ["O", "1a", 0.7956, 0.2828, 0.4438], ["O", "1a", 0.848, 0.9959, 0.2191], ["O", "1a", 0.8283, 0.3671, 0.319], ["O", "1a", 0.8693, 0.112, 0.0776], ["O", "1a", 0.9292, 0.2292, 0.9483], ["O", "1a", 0.9446, 0.5194, 0.1788]], "relaxed_in": "r²SCAN+U (U = 1.4 eV on Ti)", "starting_structure": "a calculated one from the Materials Project"}, "values": {"refractive_index_at_long_wavelengths": 2.63, "electronic_permittivity": 6.91, "refractive_index_at_589_nm": 2.87, "refractive_index_at_589_nm_by_polarisation": {"at 27° from c": 2.79, "at 30° from b": 2.73, "at 24° from a": 3.09}, "birefringence_at_long_wavelengths": 0.15, "birefringence_at_589_nm": 0.359, "abbe_number": null, "onset_of_direct_absorption_at_1_per_μm_eV": 1.39, "onset_above_band_gap_eV": 0.0, "onset_of_direct_absorption_at_10_per_μm_eV": 1.69, "direct_absorption_at_589_nm_per_μm": 21, "efficiency_of_an_ideal_solar_cell_0.5_μm_thick_by_direct_absorption_percent": 33.1}, "ground_state": {"method": "r²SCAN+U", "program": "dft", "energy_above_hull_meV_per_atom": 27, "magnetic_order": "antiferromagnetic", "kind_of_order_is_decided_in_this_method": false}, "notes_on_the_results": {"notes": ["Every transition is moved up by 0.61 eV, which makes the least direct gap 1.39 eV, as in HSE06. That is also its band gap, to within 0.02 eV. The calculated cell, of 98 atoms, is nearly 10 copies of a smaller one, whose bands it folds together, so the least direct gap here may be an indirect gap of that smaller cell.", "The transition across r²SCAN+U's least direct gap is weak: its Kane energy 2|p|²/m is 0.04 eV, as a mean over polarisations. No transition at that point up to 3.0 eV higher has a mean Kane energy of 1 eV.", "The polarisations' onsets lie close together: their spread, from where one reaches 1 per μm to where all do, is 0.05 eV.", "Up to 8 eV, the mean ε₂, smoothed by 0.1 eV, has a peak of 6.0 at 2.3 eV.", "Light of 589 nm lies above the direct gap, so the index there is the real part of a complex one, which we haven't tested and which can change fast with the wavelength. The mean index doesn't rise from 656 nm to 486, where it is 3.00 and 2.21, so it has no Abbe number.", "Sunlight (AM1.5G) offers 33.5 mA/cm² above the band gap of 1.38 eV, of which a film 500 nm thick on a mirror, with no reflection at its front, absorbs 33.0. With only the radiative loss of a perfect absorber with that gap, a film's efficiency would be 33.1%.", "The remaining notes are on the crystal's structure and ground state.", "The magnetic order is undecided, since the lowest states are too close to rank with confidence.", "Against the structure on which the magnetic orders were first compared, the lowest one's relaxation shifts atoms by up to 0.08 Å."]}, "run_times": {"this_property": ["HSE06 single point with band energies (98 atoms, 6 k-points, bands at 3 k-points, spin-polarised): 5.6 min on 32 vCPUs (AMD EPYC).", "r²SCAN+U single point with independent-particle optics (98 atoms, 64 k-points, 846 bands, k·p interpolation between the k-points, spin-polarised): 21 min on 32 vCPUs (AMD EPYC).", "r²SCAN+U single point with independent-particle optics (98 atoms, 64 k-points, 1 k-point for the optics, 308 empty bands, spin-polarised): 2.4 h on 32 vCPUs (AMD EPYC).", "Together these used 92 vCPU-hours."]}}